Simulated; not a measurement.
{"formula": "Ca2Mn3O8", "space_group": "C2/m", "property": "magnetic ordering temperature, exchange couplings and magnons", "method": {"name": "r²SCAN+U (U = 1.7 eV on Mn) fit to collinear orders' energies, with a classical Monte Carlo", "program": "The DFT code and UppASD 6.0.2", "known_error": "On oxides and fluorides with a U it was mostly too low, and came within a quarter of the measured ordering temperature for 7 of 9 in our first test but only 1 of 11 in a second, where it gave 0.1 to 2 times the measured one, and it was far too high for a ferromagnetic iodide."}, "notes": ["These values belong to the calculated collinear order, which may well not be the real one, and another order would have others.", "The couplings are from the energies of collinear orders, with the relaxed crystal held. 26 runs were made, in cells of up to 26 atoms. The k-meshes have 30 to 60 points.", "The Curie–Weiss temperature is much rougher than an ordering temperature, and can have the wrong sign where couplings compete.", "A coupling's neighbours are the number of such pairs that an atom of its first site has, on average.", "With the same couplings, quantum spins S would have mean-field and Curie–Weiss temperatures (S + 1)/S times as large as these classical ones.", "With a U the couplings and magnons may still be too strong. Classical spins order too low, which can hide that in the temperature.", "An element's sites are numbered as they come in the structure.", "The remaining notes are on the crystal's structure and ground state.", "In our tests on oxides, the gap in r²SCAN with a U missed measured ones by 0.5 eV on average, and was about as often too wide as too narrow.", "r²SCAN+U can choose the wrong magnetic order, or give one to a crystal that really has none."], "caution": "The crystal's structure or ground state is in some doubt; see the notes after the results.", "structure": {"cell": {"a": 11.021, "b": 5.841, "c": 4.947, "beta": 109.66}, "sites": [["Ca", "4i", 0.2759, 0, 0.8347], ["Mn", "2a", 0, 0, 0], ["Mn", "4h", 0, 0.2588, 0.5], ["O", "4i", 0.0964, 0, 0.4024], ["O", "4i", 0.3973, 0, 0.5419], ["O", "8j", 0.1004, 0.2223, 0.8913]], "relaxed_in": "r²SCAN+U (U = 1.7 eV on Mn)", "starting_structure": "a measured one from the Crystallography Open Database"}, "values": {"curie_temperature_K": 13, "mean_field_temperature_K": 32, "curie_weiss_temperature_K": 32, "model_keeps_the_order": true, "magnon_bandwidth_meV": 13, "spin_wave_stiffness_meV_Å2": 4.4, "exchange_stiffness_pJ_per_m": 0.1, "mean_spins_with_what_they_induce_μB": {"Mn1": 3.0, "Mn2": 3.0}, "chief_couplings": [{"pair": "Mn2–Mn2", "distance_Å": 2.82, "neighbours": 1, "J_meV": 1.52}, {"pair": "Mn2–Mn2", "distance_Å": 3.02, "neighbours": 1, "J_meV": 6.14}, {"pair": "Mn2–Mn2", "distance_Å": 4.95, "neighbours": 2, "J_meV": 0.07}, {"pair": "Mn2–Mn2", "distance_Å": 5.51, "neighbours": 2, "J_meV": 0.02}, {"pair": "Mn2–Mn2", "distance_Å": 5.69, "neighbours": 2, "J_meV": -0.31}, {"pair": "Mn2–Mn2", "distance_Å": 5.8, "neighbours": 2, "J_meV": -0.36}, {"pair": "Mn2–Mn2", "distance_Å": 5.84, "neighbours": 2, "J_meV": -1.13}, {"pair": "Mn2–Mn2", "distance_Å": 6.04, "neighbours": 2, "J_meV": 0.03}, {"pair": "Mn2–Mn2", "distance_Å": 6.24, "neighbours": 4, "J_meV": 0.07}, {"pair": "Mn1–Mn2", "distance_Å": 2.9, "neighbours": 4, "J_meV": 1.09}, {"pair": "Mn1–Mn2", "distance_Å": 4.99, "neighbours": 4, "J_meV": 0.65}, {"pair": "Mn1–Mn1", "distance_Å": 4.95, "neighbours": 2, "J_meV": 1.08}, {"pair": "Mn1–Mn1", "distance_Å": 6.71, "neighbours": 4, "J_meV": -0.03}]}, "measured": ["The measured magnetic order is antiferromagnetic, in a canted up-up-down-down pattern, at 4 K, by neutron diffraction, on a powder (Vera Stimpson et al., 2018).", "The measured Néel temperature is about 58 K, from the magnetic susceptibility, on a polycrystal (Vera Stimpson et al., 2018).", "The measured Weiss temperature is −150.5 K, by magnetic susceptibility, on a polycrystal (Vera Stimpson et al., 2018).", "A real order can be non-collinear, or repeat over a longer distance than any of the few arrangements that are calculated.", "A measured Weiss temperature is the intercept of a fit, and depends on the range that is fitted and on the crystal field as well as on the exchange.", "Measured: Curie-Weiss temperature -150.5 K (by magnetic susceptibility, on a polycrystal)."], "ground_state": {"method": "r²SCAN+U", "program": "dft", "energy_above_hull_meV_per_atom": 0, "magnetic_order": "ferromagnetic", "kind_of_order_is_decided_in_this_method": false}, "notes_on_the_results": {"notes": ["They are fitted to E = −Σ J e·e over pairs of unit vectors, so a positive J favours parallel spins. There are 16 couplings, out to 6.7 Å, which take in those of longer bonds. Of the couplings, 3 are too small to tell from none, and taken as none. The fit misses the energies by 0.01 meV per spin, where those energies span 8.5 meV per spin.", "All of one atom's couplings add up to: Mn1 +9.03, Mn2 +8.05 meV.", "In the model this order is stable against every small turn, so no spiral, canting or other order lies lower.", "The magnons are from linear spin-wave theory without anisotropy. Their stiffness is the geometric mean of three principal values that run from 1.7 to 9.1 meV Å².", "The remaining notes are on the crystal's structure and ground state.", "The magnetic order is undecided, since the lowest states are too close to rank with confidence.", "The gap depends on the order: in r²SCAN+U and on the same k-points, another state, with opposed spins and no net moment, has a gap that is 0.08 eV wider."]}, "run_times": {"this_property": ["r²SCAN+U single point, 10 runs (spin-polarised): from 14 s (13 atoms, 60 k-points) to 1.9 min (26 atoms, 30 k-points) on 4 vCPUs, summing to 8.2 min.", "r²SCAN+U single point, 16 runs (26 atoms, spin-polarised): from 11 s (32 k-points) to 79 s (36 k-points) on 16 vCPUs, summing to 6.2 min.", "UppASD, classical Heisenberg Monte Carlo temperature scan with the model's ground state and spin waves (3 spins and 29 couplings per cell, supercells of some thousands of spins): 27 s on 16 vCPUs (AMD EPYC).", "Together these used 2.3 vCPU-hours."]}}